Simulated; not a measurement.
{"formula": "V4W5Cr", "space_group": "P4/mmm", "property": "Bader charges", "method": {"name": "r²SCAN, with Bader's analysis of the density", "program": "our DFT code", "known_error": "In our tests on over 100 crystals, our DFT code's and VASP's mean charges of an element differed by 0.01 e in the median, and by about 0.3 e at most, in perchlorates, where our DFT code's match a calculation with all the electrons."}, "notes": ["Sites are numbered by element in the order of the structure's list, and are given only where an element's atoms differ by 0.05 e or more.", "A Bader charge is not an oxidation state: in a salt it's usually smaller, and in an alloy it also counts how the atoms share the space.", "Our own script averages the atoms' charges, and gives any maximum of the density on a bond between two like atoms of a non-metal or metalloid to those atoms.", "Electrons between the atoms, as in an electride, count as an atom's unless the density has a maximum there.", "The values leave out spin–orbit coupling.", "The remaining notes are on the crystal's structure and ground state.", "r²SCAN puts the magnetic metals Cr, Fe and Co too low in energy beside many of their compounds, so one that has been made can seem unstable, most of all where that element is among its competing phases."], "structure": {"cell": {"a": 3.052, "c": 15.302}, "sites": [["V", "2g", 0, 0, 0.1006], ["V", "2g", 0, 0, 0.3013], ["W", "1c", 0.5, 0.5, 0], ["W", "2h", 0.5, 0.5, 0.2018], ["W", "2h", 0.5, 0.5, 0.403], ["Cr", "1b", 0, 0, 0.5]], "relaxed_in": "r²SCAN", "starting_structure": "a calculated one from the Alexandria database"}, "values": {"mean_charges_e": {"V": 0.74, "W": -0.64, "Cr": 0.23}, "charges_of_unlike_sites_e": {"W1": -0.74, "W2": -0.73, "W3": -0.5}, "mean_basin_volumes_Å3": {"V": 10.1, "W": 18.3, "Cr": 11.0}}, "ground_state": {"method": "r²SCAN", "program": "our DFT code", "energy_above_hull_meV_per_atom": 35, "magnetic_order": "none"}, "run_times": {"this_property": ["Our DFT code, r²SCAN single point with Bader charges (10 atoms, 676 k-points): 43 s on 4 vCPUs (Intel Xeon)."]}}